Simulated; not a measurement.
{"formula": "PtTe", "space_group": "R-3m", "property": "sound speeds, the Debye temperature, and rough estimates of the thermal conductivity", "method": {"name": "Christoffel's equation for sound, starting from the crystal as relaxed in PBE", "program": "dft", "run_in": "PBE", "by_quantity": ["Debye temperature, longitudinal speed of sound, transverse speed of sound: PBE, from the elastic constants"], "in_general": "The elastic constants, from strained cells in the ground state's own method, give the speeds and the Debye temperature. Cahill's model gives the conductivity of a glass, and Slack's formula a rough one for the crystal, with no scattering calculated and the anharmonicity guessed from Poisson's ratio. In our test on 51 measured crystals, with r²SCAN's elastic constants, Slack's was typically off by a factor of 2.6, either way. The ground state's own program gives the stresses. Our own scripts fit the elastic constants to them, and apply the published formulas.", "caveats": ["PBE has no long-range dispersion forces, so any speed that rests on contacts between neutral layers, chains or molecules is unsure."]}, "notes": ["PBE has no long-range dispersion forces, so any speed that rests on contacts between neutral layers, chains or molecules is unsure."], "caution": "Some of these results are doubtful; see the notes after them.", "structure": {"cell": {"a": 4.016, "c": 20.561}, "sites": [["Pt", "6c", 0, 0, 0.1306], ["Te", "6c", 0, 0, 0.4039]], "relaxed_in": "PBE", "starting_structure": "a measured one from the Crystallography Open Database"}, "values": {"longitudinal_sound_speed_of_a_polycrystal_in_km/s": 2.69, "shear_sound_speed_of_a_polycrystal_in_km/s": 1.41, "Debye_mean_of_the_sound_speeds_in_km/s": 1.53, "highest_sound_speed_in_any_direction_in_km/s": 3.3, "lowest_sound_speed_in_any_direction_in_km/s": 1.12, "acoustic_impedance_of_a_polycrystal_in_MRayl": 30.1, "Debye_temperature_from_the_elastic_constants_in_K": 158, "least_lattice_thermal_conductivity_at_300_K_by_Cahill's_model_in_W/(m_K)": 0.36, "lattice_thermal_conductivity_at_300_K_by_Slack's_formula_in_W/(m_K)": null}, "notes_on_the_results": {"notes": ["Sound, from the elastic constants by the DFT code's PBE: in a polycrystal 2.69 km/s lengthwise and 1.41 in shear, from a bulk modulus of 51.2 GPa, a shear modulus of 22.2 GPa and a density of 11.20 g/cm³. Its acoustic impedance is 30.1 MRayl.", "The three waves' speeds in km/s are 3.27, 1.75 and 1.12 along a; 2.08, 1.28 and 1.28 along c. Over all directions they range from 1.12 to 3.30.", "Debye temperature: 158 K, from a mean speed of 1.53 km/s, which is over the single crystal's directions and weights the slowest waves most.", "Cahill's model gives 0.36 W/(m K) at 300 K for the conductivity that its lattice would have as a glass, which is roughly the least that it could have.", "In PBE it is a metal, whose electrons carry and scatter heat, so Slack's estimate is left out.", "A strain moves atoms by up to 0.06 Å, so a constant may depend on the strain's size."]}, "run_times": {"this_calculation": ["PBE relaxation in a fixed cell for the elastic constants, 5 runs (4 atoms, 18×18×18 k-mesh): from 13 s (3 steps) to 2.5 min (5 steps) on 16 vCPUs, summing to 7.2 min.", "PBE single point for the elastic constants (4 atoms, 18×18×18 k-mesh): 19 s on 4 vCPUs (AMD EPYC).", "Together these used 1.9 vCPU-hours."]}}